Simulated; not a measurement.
{"formula": "CeB4O6(OH)2Cl", "space_group": "Cc", "property": "electric field gradients and quadrupole couplings", "method": {"name": "r²SCAN+U (U = 1 eV on Ce)", "program": "dft", "known_error": "In our tests on 74 crystals, none a known magnet or with a U, 83 quadrupole couplings lay typically 10% from the measured ones, but small ones can be far off, and in four salts with nearly degenerate d orbitals Fe's Mössbauer splittings were mostly 1.6 to 3 times too large."}, "notes": ["The gradients are for atoms at rest. Vzz is the tensor's principal value of largest size. A coupling is the size of eQVzz/h, for the isotope's tabulated quadrupole moment Q (Stone, IAEA, INDC(NDS)-0833, 2021). A site's number counts its element's sites in the structure's order.", "Spin–orbit coupling is left out, which can move the gradients at and beside Ce. In our tests it moved some heavy elements' by next to nothing, and Bi's in Bi₂Se₃ by over half.", "The gradients are those of the magnetic state, whose order, uneven filling of the orbitals or slight distortion can give a site a gradient or an asymmetry that the structure's symmetry forbids. Where it makes a site's atoms differ, the largest is given. An NQR line leaves out the hyperfine field of that order, which would split it.", "Our tests had no ²H. Where water or a CH₃, NH₃ or NH₄ group turns, a measured coupling is an average, and can be far smaller.", "The remaining notes are on the crystal's structure and ground state.", "In our tests on UO₂, CeO₂ and CeF₃, the gap in r²SCAN+U was about 1 to 3 eV too narrow (against the measured gaps in Chen and Kaltsoyannis, J. Phys. Chem. C 126, 11426, 2022; Lukens et al., Chemical Science, 2023; and Itoh et al., Journal of Luminescence, 2009).", "r²SCAN+U can choose the wrong magnetic order, or give one to a crystal that really has none."], "caution": "Some of these results are doubtful; see the notes after them.", "values": {"sites": {"Ce": {"Vzz_1e21_V_per_m2": null}, "H1": {"Vzz_1e21_V_per_m2": 3.99, "asymmetry": 0.11, "isotope": "2H", "quadrupole_coupling_size_MHz": 0.276, "highest_NQR_line_MHz": 0.214}, "H2": {"Vzz_1e21_V_per_m2": 3.95, "asymmetry": 0.09, "isotope": "2H", "quadrupole_coupling_size_MHz": 0.273, "highest_NQR_line_MHz": 0.211}, "B1": {"Vzz_1e21_V_per_m2": -0.4, "asymmetry": 0.66, "isotope": "11B", "quadrupole_coupling_size_MHz": 0.397, "highest_NQR_line_MHz": 0.213}, "B2": {"Vzz_1e21_V_per_m2": 2.51, "asymmetry": 0.19, "isotope": "11B", "quadrupole_coupling_size_MHz": 2.46, "highest_NQR_line_MHz": 1.24}, "B3": {"Vzz_1e21_V_per_m2": -0.49, "asymmetry": 0.74, "isotope": "11B", "quadrupole_coupling_size_MHz": 0.48, "highest_NQR_line_MHz": 0.261}, "B4": {"Vzz_1e21_V_per_m2": 2.61, "asymmetry": 0.22, "isotope": "11B", "quadrupole_coupling_size_MHz": 2.56, "highest_NQR_line_MHz": 1.29}, "O1": {"Vzz_1e21_V_per_m2": 7.28, "asymmetry": 0.57, "isotope": "17O", "quadrupole_coupling_size_MHz": 4.51, "highest_NQR_line_MHz": 1.28}, "O2": {"Vzz_1e21_V_per_m2": -11.9, "asymmetry": 0.97, "isotope": "17O", "quadrupole_coupling_size_MHz": 7.37, "highest_NQR_line_MHz": 1.96}, "O3": {"Vzz_1e21_V_per_m2": -9.2, "asymmetry": 0.81, "isotope": "17O", "quadrupole_coupling_size_MHz": 5.7, "highest_NQR_line_MHz": 1.55}, "O4": {"Vzz_1e21_V_per_m2": 8.54, "asymmetry": 0.4, "isotope": "17O", "quadrupole_coupling_size_MHz": 5.28, "highest_NQR_line_MHz": 1.54}, "O5": {"Vzz_1e21_V_per_m2": 8.12, "asymmetry": 0.39, "isotope": "17O", "quadrupole_coupling_size_MHz": 5.03, "highest_NQR_line_MHz": 1.47}, "O6": {"Vzz_1e21_V_per_m2": -11.8, "asymmetry": 0.99, "isotope": "17O", "quadrupole_coupling_size_MHz": 7.28, "highest_NQR_line_MHz": 1.93}, "O7": {"Vzz_1e21_V_per_m2": 8.67, "asymmetry": 0.68, "isotope": "17O", "quadrupole_coupling_size_MHz": 5.37, "highest_NQR_line_MHz": 1.5}, "O8": {"Vzz_1e21_V_per_m2": 8.01, "asymmetry": 0.59, "isotope": "17O", "quadrupole_coupling_size_MHz": 4.96, "highest_NQR_line_MHz": 1.41}, "Cl": {"Vzz_1e21_V_per_m2": 3.81, "asymmetry": 1.0, "isotope": "35Cl", "quadrupole_coupling_size_MHz": 7.53, "highest_NQR_line_MHz": 4.35}}}, "structure": {"cell": {"a": 6.514, "b": 11.227, "c": 9.753, "beta": 105.06}, "sites": [["Ce", "4a", 0, 0.2058, 0], ["H", "4a", 0.0647, -0.008, 0.1945], ["H", "4a", 0.198, 0.2072, 0.657], ["B", "4a", 0.1538, 0.0955, 0.3708], ["B", "4a", 0.3134, 0.4459, 0.9194], ["B", "4a", 0.3996, 0.2435, 0.8476], ["B", "4a", 0.4702, 0.0333, 0.9374], ["O", "4a", 0.0162, 0.0161, 0.4306], ["O", "4a", 0.1102, 0.0736, 0.2161], ["O", "4a", 0.1159, 0.2179, 0.3995], ["O", "4a", 0.1872, 0.4631, 0.4506], ["O", "4a", 0.2457, 0.3346, 0.8773], ["O", "4a", 0.3487, 0.2233, 0.6936], ["O", "4a", 0.3534, 0.1352, 0.9205], ["O", "4a", 0.3786, 0.0748, 0.442], ["Cl", "4a", 0.3639, 0.3243, 0.193]], "relaxed_in": "r²SCAN+U (U = 1 eV on Ce)", "starting_structure": "a measured one from the Crystallography Open Database"}, "ground_state": {"method": "r²SCAN+U", "program": "dft", "energy_above_hull_meV_per_atom": 0, "magnetic_order": "ferromagnetic", "kind_of_order_is_decided_in_this_method": false}, "notes_on_the_results": {"notes": ["In 10²¹ V/m², Vzz comes out as +7.07 (asymmetry 0.18) at Ce. That isn't given as a value, since the f shell may be partly filled, and this calculation can't be relied on for which of its orbitals are filled.", "By Löwdin's projections, Cl's p orbital along the axis of Vzz holds 1.78 electrons, and the two across it 1.86 each on average. These counts move charge from anions to cations, so they compare only between sites with like neighbours, and to about 0.03 electron. In our tests an imbalance of under 0.2 electron followed the gradient poorly.", "Where the asymmetry is near 1, Vzz's sign and axis say little.", "The remaining notes are on the crystal's structure and ground state.", "The magnetic order is undecided, since the lowest states are too close to rank with confidence.", "The electrons with a U may settle in several states, and this is the lowest that a search found in this cell."]}, "run_times": {"this_property": ["r²SCAN+U single point with electric field gradients (32 atoms, 135 k-points, spin-polarised): 74 s on 16 vCPUs (AMD EPYC).", "r²SCAN+U single point (32 atoms, 135 k-points, spin-polarised): 2.2 min on 16 vCPUs (AMD EPYC).", "Together these used 56 vCPU-minutes."]}}